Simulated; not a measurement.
{"material": "amorphous SiO₂/largely crystalline HfO₂ with an oxide layer of 75% Ga and 25% Be", "family": "dipole layers between amorphous silica and largely crystalline hafnia", "design": {"dopant": "Be", "codopant": "Ga", "share": 75}, "added_cations_1e14_per_cm2": {"Be": 1.81, "Ga": 5.44}, "method": "Learned potentials made this structure. NEP89 quenched the two films, and PET-MAD relaxed them, and then, with every mass set to 25 u, melted the middle of the stack at 5000 K, held it at 3200 K for 4.5 ps, cooled it to 1400 K in 9 ps and then to 100 K, and relaxed it. r²SCAN at 500 eV (PAW, Γ point, dipole correction) then relaxed it for up to 12 steps, towards 0.12 eV/Å. Atoms tagged 0 stayed where the potentials put them, and those tagged 2 moved as one body. The undoped stacks' and crystalline oxides' values were calculated beforehand in the DFT code, with the same PAW files. A threshold shift is the vacuum step of a blank, which is the same stack with a layer of HfO₂, less this stack's.", "check_against_measurements": "This method missed its check: for six elements, differences between mean shifts were 0.32 V off, where 0.25 was allowed and predicting no change gives 0.44. That supports a large change's direction, and not its size. The other quantities are unchecked. No measured shift was compared for Be. No measured shift was compared for Ga.", "limits": "There is no silicon channel, gate metal or fixed charge, and the layer was put at the interface by hand. The potentials have no explicit long-range electrostatics. PET-MAD's energies favour large dipoles more than r²SCAN's do, so it probably exaggerates differences between layers. The slab's free faces can set its gap. The melt's height is fixed by an assumed volume for each oxide, which the added thickness mostly repeats.", "note": "This is one small glass. Its step scatters from glass to glass by 0.6 to 1.2 V, depending on the layer, so only the mean of many is a prediction. A state's shares are as the DFT code divides it among the atoms, and another division would give other shares.", "zero_of_the_shifts": "The blank only adds HfO₂ to HfO₂, which should shift nothing, yet its vacuum step lies 0.26 ± 0.05 V from that of the stack with no layer, for an unknown cause. So the zero of these shifts is unsure by about that much, and those from the blank were mostly more negative than the measured ones.", "threshold_shift_of_all_cells_V": {"mean": 0.163, "standard_error": 0.08, "cells": 128, "mean_from_the_stack_with_no_layer": 0.428}, "r2SCAN": {"vacuum_step_hafnia_less_silica_eV": -0.966, "slab_gap_eV": 4.054, "highest_filled_state_shares": {"Si": 0.0, "O": 0.95, "Hf": 0.04, "Ga": 0.0, "Be": 0.0}, "lowest_empty_state_shares": {"Si": 0.05, "O": 0.51, "Hf": 0.08, "Ga": 0.36, "Be": 0.0}, "threshold_shift_V": -0.281, "largest_force_left_eV_per_angstrom": 0.203, "dopants": {"Be": {"effective_coordination_number": 3.37, "oxygen_bond_angstrom": 1.583, "share_of_its_oxygens_on_Si": 0.29, "share_of_its_oxygens_on_Hf": 0.71}, "Ga": {"effective_coordination_number": 3.87, "oxygen_bond_angstrom": 1.842, "share_of_its_oxygens_on_Si": 0.21, "share_of_its_oxygens_on_Hf": 0.74}}, "Si_O_Si_bridges": 45, "oxygens_on_one_Si": 6, "O_O_bonds": 0}, "structure_from_the_learned_potentials": {"cell_angstrom": [10.5, 10.5, 28.0], "elements": "Si O O O O O O Si O Si O O Si O Si Si O O O O O O O Si O Si Si Si O Si O O Si O Si O O O Si Si O O O O O O Si Si O O O O O O Si Si O O O O O Si Si O O O O Si O Si O Si Hf O O Hf O O Hf Hf Hf O O Hf O O Hf O O O O O O Hf Hf O O Hf O O O O O O O O Hf O O Hf O O Hf Hf O O Hf O O O O O O Hf O Hf O O O Hf O O O Hf Hf Hf Hf O O O O O Hf Hf O Ga O O Be Ga O O Ga O O Ga Ga O O O Ga Be O", "tags": "1110101010101110100110010101011000111110100101100001110011010011010000012111122211122211212122121112111211122212212212112221211112122121212122221111111111111111111", "positions_angstrom": [[7.45, 4.12, 11.845], [2.692, 10.226, 11.072], [0.182, 6.52, 14.378], [4.388, 4.452, 5.941], [2.22, 7.565, 11.374], [7.135, 4.186, 5.874], [2.216, 2.389, 11.621], [8.097, 5.47, 6.249], [6.3, 2.986, 11.811], [2.338, 1.19, 5.685], [6.288, 1.384, 9.697], [5.652, 2.505, 7.318], [5.532, 7.447, 9.509], [6.951, 6.66, 9.715], [9.634, 7.558, 13.734], [0.326, 8.301, 8.31], [8.213, 9.325, 10.816], [5.387, 7.601, 7.919], [7.51, 8.94, 6.852], [6.665, 0.268, 12.056], [3.753, 5.792, 12.499], [2.685, 3.723, 7.653], [7.8, 0.941, 7.443], [1.417, 3.59, 10.81], [9.202, 10.196, 5.297], [5.987, 1.514, 11.294], [0.176, 9.542, 5.628], [3.11, 6.215, 11.118], [9.549, 5.746, 5.548], [3.121, 1.266, 10.92], [9.488, 7.367, 12.11], [5.148, 8.707, 5.657], [6.307, 1.23, 8.09], [0.181, 9.492, 7.242], [1.779, 8.961, 10.704], [6.901, 5.476, 12.524], [9.714, 7.913, 9.407], [4.266, 6.616, 10.047], [7.344, 5.25, 9.0], [5.132, 10.328, 5.913], [8.552, 3.456, 12.834], [1.743, 5.409, 5.713], [5.978, 4.854, 8.155], [2.264, 4.951, 10.522], [0.517, 6.892, 7.52], [3.404, 1.694, 9.382], [6.85, 6.794, 13.443], [0.481, 6.482, 5.946], [0.49, 7.967, 5.16], [2.345, 2.781, 5.228], [3.814, 0.568, 5.368], [5.669, 8.877, 10.298], [1.686, 8.728, 9.106], [0.166, 3.859, 11.708], [2.765, 4.144, 6.083], [6.256, 7.944, 6.588], [7.835, 4.341, 10.266], [6.661, 8.13, 12.578], [8.501, 5.274, 7.825], [4.458, 1.302, 11.808], [6.557, 0.323, 5.25], [7.849, 10.387, 6.181], [6.75, 9.261, 11.457], [0.316, 9.404, 11.244], [1.267, 0.123, 5.056], [1.076, 2.827, 9.385], [5.297, 0.058, 7.539], [2.272, 2.344, 8.398], [1.971, 1.234, 7.269], [5.749, 4.013, 6.764], [7.004, 6.656, 5.969], [9.539, 8.466, 10.921], [9.944, 2.197, 22.509], [4.571, 3.858, 19.533], [8.183, 7.039, 14.34], [0.233, 5.833, 18.851], [1.214, 1.756, 17.017], [3.546, 3.945, 22.936], [2.104, 7.444, 21.414], [4.694, 5.694, 22.502], [2.919, 0.721, 17.112], [6.957, 0.366, 19.292], [1.745, 7.385, 19.217], [9.942, 5.696, 22.518], [5.944, 5.695, 20.917], [5.986, 0.444, 22.883], [0.562, 2.31, 18.819], [1.864, 3.923, 19.216], [8.794, 7.447, 22.944], [3.655, 5.388, 17.816], [8.798, 0.453, 22.944], [9.736, 0.71, 18.956], [8.795, 3.944, 22.939], [4.693, 9.191, 22.508], [0.63, 9.384, 18.706], [0.694, 9.189, 20.932], [8.783, 1.172, 15.822], [7.954, 4.04, 17.396], [9.788, 3.917, 18.569], [0.737, 3.947, 22.882], [6.967, 7.286, 19.194], [4.726, 8.597, 16.86], [7.164, 4.124, 19.289], [3.222, 9.193, 21.12], [4.452, 7.469, 19.035], [6.906, 3.184, 15.068], [5.155, 3.196, 15.901], [8.473, 2.197, 21.12], [0.738, 0.446, 22.882], [7.359, 7.446, 21.41], [10.03, 9.73, 16.947], [3.546, 7.444, 22.935], [9.945, 9.195, 22.519], [5.441, 5.57, 18.902], [8.472, 9.198, 21.133], [3.218, 5.694, 21.119], [8.297, 0.394, 17.614], [0.7, 2.195, 20.927], [9.406, 3.97, 15.804], [8.865, 6.018, 17.225], [0.692, 5.699, 20.93], [3.225, 2.193, 21.126], [5.987, 3.951, 22.882], [5.508, 2.063, 18.947], [3.546, 0.442, 22.938], [5.658, 9.082, 18.693], [10.148, 1.833, 13.8], [1.861, 0.568, 19.243], [3.905, 2.631, 17.598], [7.36, 0.447, 21.416], [9.943, 9.111, 14.111], [8.471, 5.697, 21.129], [5.986, 7.441, 22.878], [3.012, 7.269, 17.503], [7.357, 3.947, 21.41], [0.008, 0.21, 15.107], [4.693, 2.194, 22.515], [9.815, 7.719, 18.94], [5.947, 2.201, 20.932], [4.515, 0.307, 18.514], [0.736, 7.446, 22.892], [5.947, 9.19, 20.925], [2.108, 3.944, 21.41], [2.109, 0.443, 21.411], [4.392, 1.266, 15.567], [8.286, 7.605, 17.945], [2.175, 9.264, 17.412], [2.062, 0.233, 15.036], [3.329, 3.973, 18.495], [3.82, 5.772, 14.258], [6.948, 2.161, 17.498], [3.178, 7.077, 15.388], [8.615, 2.693, 14.644], [5.585, 6.716, 14.473], [7.367, 9.103, 17.379], [3.671, 0.353, 14.169], [4.641, 8.241, 15.082], [6.115, 4.824, 17.065], [3.888, 4.107, 14.843], [1.094, 5.999, 17.082], [10.256, 5.596, 15.844], [10.017, 2.932, 12.663], [4.488, 9.375, 13.706]]}, "structure_after_r2SCAN": {"cell_angstrom": [10.5, 10.5, 28.0], "elements": "Si O O O O O O Si O Si O O Si O Si Si O O O O O O O Si O Si Si Si O Si O O Si O Si O O O Si Si O O O O O O Si Si O O O O O O Si Si O O O O O Si Si O O O O Si O Si O Si Hf O O Hf O O Hf Hf Hf O O Hf O O Hf O O O O O O Hf Hf O O Hf O O O O O O O O Hf O O Hf O O Hf Hf O O Hf O O O O O O Hf O Hf O O O Hf O O O Hf Hf Hf Hf O O O O O Hf Hf O Ga O O Be Ga O O Ga O O Ga Ga O O O Ga Be O", "tags": "1110101010101110100110010101011000111110100101100001110011010011010000012111122211122211212122121112111211122212212212112221211112122121212122221111111111111111111", "positions_angstrom": [[7.401, 3.968, 11.782], [2.555, 10.279, 11.099], [0.196, 6.29, 14.15], [4.388, 4.452, 5.941], [2.215, 7.581, 11.402], [7.135, 4.186, 5.874], [2.246, 2.473, 11.609], [8.097, 5.47, 6.249], [6.126, 2.958, 11.751], [2.338, 1.19, 5.685], [6.252, 1.315, 9.707], [5.652, 2.505, 7.318], [5.493, 7.416, 9.504], [6.908, 6.617, 9.744], [9.696, 7.431, 13.607], [0.326, 8.301, 8.31], [8.148, 9.318, 10.82], [5.387, 7.601, 7.919], [7.51, 8.94, 6.852], [6.594, 0.21, 12.091], [3.886, 5.775, 12.357], [2.685, 3.723, 7.653], [7.8, 0.941, 7.443], [1.369, 3.618, 10.795], [9.202, 10.196, 5.297], [5.924, 1.442, 11.297], [0.176, 9.542, 5.628], [3.089, 6.232, 11.074], [9.549, 5.746, 5.548], [3.052, 1.289, 10.914], [9.452, 7.273, 11.987], [5.148, 8.707, 5.657], [6.307, 1.23, 8.09], [0.181, 9.492, 7.242], [1.723, 8.953, 10.728], [7.021, 5.319, 12.572], [9.648, 7.95, 9.341], [4.173, 6.615, 9.931], [7.337, 5.233, 8.998], [5.132, 10.328, 5.913], [8.463, 3.056, 12.6], [1.743, 5.409, 5.713], [5.978, 4.854, 8.155], [2.155, 5.01, 10.522], [0.517, 6.892, 7.52], [3.4, 1.691, 9.388], [6.911, 6.681, 13.432], [0.481, 6.482, 5.946], [0.49, 7.967, 5.16], [2.345, 2.781, 5.228], [3.814, 0.568, 5.368], [5.611, 8.824, 10.333], [1.669, 8.712, 9.13], [0.079, 3.776, 11.664], [2.765, 4.144, 6.083], [6.256, 7.944, 6.588], [7.779, 4.249, 10.216], [6.723, 7.998, 12.542], [8.501, 5.274, 7.825], [4.381, 1.183, 11.847], [6.557, 0.323, 5.25], [7.849, 10.387, 6.181], [6.697, 9.189, 11.489], [0.242, 9.377, 11.212], [1.267, 0.123, 5.056], [1.07, 2.814, 9.376], [5.297, 0.058, 7.539], [2.272, 2.344, 8.398], [1.971, 1.234, 7.269], [5.749, 4.013, 6.764], [7.004, 6.656, 5.969], [9.469, 8.443, 10.872], [9.688, 1.85, 22.199], [4.327, 3.534, 19.21], [8.254, 6.961, 14.299], [-0.046, 5.473, 18.572], [1.056, 1.16, 16.672], [3.29, 3.599, 22.626], [1.848, 7.097, 21.104], [4.439, 5.347, 22.192], [2.985, 0.228, 16.739], [6.769, 0.025, 18.975], [1.515, 7.011, 18.947], [9.686, 5.349, 22.208], [5.688, 5.348, 20.607], [5.73, 0.097, 22.573], [0.412, 1.906, 18.476], [1.663, 3.53, 18.884], [8.538, 7.1, 22.634], [3.415, 5.032, 17.504], [8.542, 0.106, 22.634], [9.514, 0.397, 18.658], [8.539, 3.598, 22.629], [4.437, 8.844, 22.198], [0.391, 9.057, 18.412], [0.438, 8.842, 20.622], [8.761, 0.962, 15.629], [7.779, 3.685, 17.03], [9.591, 3.525, 18.24], [0.481, 3.601, 22.572], [6.736, 6.958, 18.906], [4.445, 8.976, 16.453], [6.91, 3.71, 18.958], [2.966, 8.846, 20.81], [4.277, 7.197, 18.446], [6.958, 3.055, 14.969], [5.076, 2.869, 15.604], [8.217, 1.85, 20.81], [0.482, 0.099, 22.572], [7.103, 7.099, 21.1], [9.777, 9.361, 16.703], [3.29, 7.097, 22.624], [9.689, 8.848, 22.209], [5.212, 5.246, 18.571], [8.216, 8.851, 20.823], [2.962, 5.348, 20.809], [8.103, 0.052, 17.306], [0.445, 1.848, 20.616], [9.386, 3.7, 15.519], [8.675, 5.673, 16.971], [0.436, 5.352, 20.62], [2.969, 1.846, 20.815], [5.731, 3.604, 22.572], [5.328, 1.818, 18.649], [3.291, 0.095, 22.628], [5.456, 8.848, 18.371], [10.2, 1.607, 13.614], [1.615, 0.193, 18.985], [3.748, 2.277, 17.22], [7.104, 0.1, 21.106], [10.076, 8.946, 13.975], [8.215, 5.35, 20.819], [5.73, 7.094, 22.568], [2.676, 6.882, 17.199], [7.101, 3.6, 21.1], [0.102, 0.068, 15.008], [4.437, 1.847, 22.205], [9.574, 7.366, 18.67], [5.691, 1.854, 20.622], [4.289, 0.052, 18.395], [0.48, 7.1, 22.582], [5.691, 8.843, 20.615], [1.852, 3.597, 21.1], [1.853, 0.096, 21.101], [4.456, 0.995, 15.137], [8.056, 7.278, 17.65], [1.923, 8.893, 17.105], [2.144, -0.059, 14.677], [3.119, 3.616, 18.163], [3.941, 5.562, 14.107], [6.721, 1.8, 17.164], [3.176, 6.85, 15.178], [8.599, 2.399, 14.424], [5.63, 6.594, 14.441], [7.122, 8.761, 17.059], [3.704, 0.151, 13.703], [4.521, 8.132, 14.839], [5.931, 4.53, 16.792], [3.896, 3.855, 14.513], [0.888, 5.704, 16.828], [10.098, 5.346, 15.546], [9.996, 2.698, 12.505], [4.433, 9.088, 13.338]]}, "run_times": ["melt and quench of 2 cells with the learned potential PET-MAD, 64 runs (163 atoms): 2,956 to 6,486 s each on 4 vCPUs (AMD EPYC).", "r²SCAN relaxation, 128 runs (163 atoms): 114 to 1,093 s each on 16 vCPUs (AMD EPYC, Intel Xeon).", "HSE06 single point, 4 runs (163 atoms): 380 to 1,127 s each on 16 vCPUs (AMD EPYC, Intel Xeon)."]}